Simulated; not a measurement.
{"formula": "SiC", "space_group": "P3m1", "property": "elastic stiffness", "method": {"name": "r²SCAN, from the stresses under strains of about 1% with the atoms relaxed, at 0 K", "program": "our DFT code", "known_error": "In our tests of r²SCAN on semiconductors and insulators without moments, the bulk modulus was typically 6% from the measured one (167 crystals), and the shear modulus 4%, mostly too high (57)."}, "notes": ["The constants are the independent ones, in Voigt's notation, with x along a and y in the plane of a and b.", "The first three moduli are a polycrystal's, as Hill's means of Reuss's and Voigt's bounds, and they give the sound speeds and the Debye temperature. The hydrostatic bulk modulus is a single crystal's, in the limit of zero pressure. The minimum conductivity is Cahill's estimate of what vibrations alone would carry in the same solid fully disordered, at high temperature, and isn't the crystal's.", "An elastically stable crystal can still have unstable vibrations.", "The remaining notes are on the crystal's structure and ground state.", "The gap in r²SCAN is typically 20 to 30% too narrow, by our tests."], "caution": "The crystal's structure or ground state is in some doubt; see the notes after the results.", "structure": {"cell": {"a": 3.079, "c": 52.865}, "sites": [["Si", "1a", 0, 0, 0], ["Si", "1a", 0, 0, 0.0953], ["Si", "1a", 0, 0, 0.238], ["Si", "1a", 0, 0, 0.4285], ["Si", "1a", 0, 0, 0.5238], ["Si", "1a", 0, 0, 0.7142], ["Si", "1a", 0, 0, 0.8095], ["Si", "1b", "1/3", "2/3", 0.0477], ["Si", "1b", "1/3", "2/3", 0.1905], ["Si", "1b", "1/3", "2/3", 0.3333], ["Si", "1b", "1/3", "2/3", 0.4761], ["Si", "1b", "1/3", "2/3", 0.619], ["Si", "1b", "1/3", "2/3", 0.7619], ["Si", "1b", "1/3", "2/3", 0.9048], ["Si", "1c", "2/3", "1/3", 0.1429], ["Si", "1c", "2/3", "1/3", 0.2856], ["Si", "1c", "2/3", "1/3", 0.3809], ["Si", "1c", "2/3", "1/3", 0.5714], ["Si", "1c", "2/3", "1/3", 0.6667], ["Si", "1c", "2/3", "1/3", 0.8571], ["Si", "1c", "2/3", "1/3", 0.9524], ["C", "1a", 0, 0, 0.0357], ["C", "1a", 0, 0, 0.131], ["C", "1a", 0, 0, 0.2738], ["C", "1a", 0, 0, 0.4642], ["C", "1a", 0, 0, 0.5595], ["C", "1a", 0, 0, 0.7499], ["C", "1a", 0, 0, 0.8453], ["C", "1b", "1/3", "2/3", 0.0835], ["C", "1b", "1/3", "2/3", 0.2262], ["C", "1b", "1/3", "2/3", 0.3691], ["C", "1b", "1/3", "2/3", 0.512], ["C", "1b", "1/3", "2/3", 0.6548], ["C", "1b", "1/3", "2/3", 0.7977], ["C", "1b", "1/3", "2/3", 0.9406], ["C", "1c", "2/3", "1/3", 0.1786], ["C", "1c", "2/3", "1/3", 0.3213], ["C", "1c", "2/3", "1/3", 0.4166], ["C", "1c", "2/3", "1/3", 0.6071], ["C", "1c", "2/3", "1/3", 0.7024], ["C", "1c", "2/3", "1/3", 0.8928], ["C", "1c", "2/3", "1/3", 0.9881]], "relaxed_in": "r²SCAN", "starting_structure": "a calculated one from the Materials Project"}, "values": {"bulk_modulus_GPa": 228, "shear_modulus_GPa": 203, "young_modulus_GPa": 469, "poisson_ratio": 0.16, "elastically_stable": true, "elastic_constants_GPa": {"C11": 523, "C12": 110, "C13": 51.9, "C33": 575, "C44": 175, "C14": 7.9}, "density_g_per_cm3": 3.22, "hydrostatic_bulk_modulus_GPa": 228, "bulk_modulus_bounds_GPa": [228, 228], "shear_modulus_bounds_GPa": [200, 205], "universal_anisotropy_index": 0.12, "bulk_over_shear_modulus": 1.12, "young_moduli_along_x_y_z_GPa": [496, 496, 567], "linear_compressibilities_along_x_y_z_per_TPa": [1.46, 1.46, 1.48], "longitudinal_sound_speed_km_per_s": 12.4, "transverse_sound_speed_km_per_s": 7.93, "mean_sound_speed_km_per_s": 8.72, "debye_temperature_K": 1192, "minimum_lattice_thermal_conductivity_W_per_m_K": 3.3}, "measured": ["Measured on SiC (3C, F-43m): Debye temperature 1200 K (300 K).", "Measured on SiC (phase not stated): Debye temperature 1200 K (298 K).", "Measured on SiC (phase not stated): Poisson's ratio 0.17 (dense ceramic).", "Measured on SiC (α (mainly 6H), P63mc): Poisson's ratio 0.16 (ceramic, hot-pressed, Al-based sintering aid, ultrasonic wave speeds).", "Measured on SiC (phase not stated): Poisson's ratio 0.14 (ceramic).", "Measured on SiC (α, P63mc): Young's modulus 490 GPa (single crystal, whisker, tensile modulus along whisker axis).", "Measured on SiC (phase not stated): Young's modulus 440 GPa (ceramic, highly dense).", "Measured on SiC (phase not stated): Young's modulus 410 GPa (dense ceramic).", "Measured on SiC (β (cubic), F-43m): bulk modulus 224 GPa.", "Measured on SiC (phase not stated): bulk modulus 221.14 GPa (ceramic, 298 K, hot-pressed).", "Measured on SiC (β, F-43m): bulk modulus 220 GPa.", "Measured on SiC (α (hexagonal), P63mc): density 3.211 g/cm³.", "Measured on SiC (hexagonal, P63mc): density 3.2 g/cm³ (300 K).", "Measured on SiC (4-layer polytype, P63mc): density 3.2 g/cm³ (ceramic, sintered, mixed 4H/6H, powder with 1.69 wt% O).", "Measured on SiC (phase not stated): longitudinal speed of sound 12 km/s (ceramic, 298 K, hot-pressed).", "Measured on SiC (phase not stated): longitudinal speed of sound 11800 m/s (ceramic, 1.8% porosity).", "Measured on SiC (phase not stated): longitudinal speed of sound 12.18 km/s (ceramic, SiC-B grade, density 3.23 g/cm3).", "Measured on SiC (phase not stated): shear modulus 169 GPa (296 K, listed among synthetic fibers).", "Measured on SiC (alpha, P63mc): shear modulus 180 GPa (ceramic, 298 K, sintered, nearly fully dense, B and C sintering aids).", "Measured on SiC (phase not stated): transverse speed of sound 7.74 km/s (ceramic, SiC-B grade, density 3.23 g/cm3).", "Measured on SiC (phase not stated): transverse speed of sound 7.8 km/s (ceramic, armour-grade tile, density 3.154 g/cm3, ultrasonic).", "Measured on SiC (P63mc): transverse speed of sound 7.62 km/s (ceramic, pressureless sintered Regular Hexoloy, residual porosity, density 3.152 g/cm3, ultrasonic)."], "ground_state": {"method": "r²SCAN", "program": "our DFT code", "energy_above_hull_meV_per_atom": 0, "magnetic_order": "none"}, "notes_on_the_results": {"notes": ["The remaining notes are on the crystal's structure and ground state.", "Another structure of this formula is level with the crystal within the error of its estimate. The estimate rests on a stored DFT result in VASP's r²SCAN, shifted by a fit to the scale of our DFT code's r²SCAN. Only the shift depends on a structure that a learned potential relaxed."]}, "run_times": {"this_property": ["Our DFT code, r²SCAN relaxation in a fixed cell for the elastic constants, 5 runs (42 atoms, 100 k-points): from 14 s (2 steps) to 44 s (4 steps) on 16 vCPUs (AMD EPYC), summing to 3.0 min."]}}